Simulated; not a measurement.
{"formula": "Sr2NiRhO6", "space_group": "Fm-3m", "property": "refractive index and optical absorption", "method": {"name": "r²SCAN+U by independent particles, moved to HSE06's gap, without excitons, local fields, phonons or spin–orbit coupling", "program": "dft", "known_error": "We have no test on magnets, and in our tests on 54 other crystals with direct gaps over 1.2 eV, it missed the refractive index measured below the gap by 3% on average."}, "notes": ["The onsets share the error of HSE06's gap. In our tests on 44 magnetic insulators of 3d metals, HSE06 missed the measured gap, mostly an edge of absorption, by 0.7 eV on average, and was usually too wide.", "The remaining notes are on the crystal's structure and ground state.", "r²SCAN+U can choose the wrong magnetic order, or give one to a crystal that really has none."], "caution": "Some of these results are doubtful; see the notes after them.", "values": {"refractive_index_at_long_wavelengths": 3.1, "electronic_permittivity": 9.63, "refractive_index_at_589_nm": 3.63, "abbe_number": null, "onset_of_direct_absorption_at_1_per_μm_eV": 1.27, "onset_above_band_gap_eV": 0.13, "onset_of_direct_absorption_at_10_per_μm_eV": 1.52, "direct_absorption_at_589_nm_per_μm": 39, "efficiency_of_an_ideal_solar_cell_0.5_μm_thick_by_direct_absorption_percent": 28.6}, "structure": {"cell": {"a": 7.834}, "sites": [["Sr", "8c", 0.25, 0.25, 0.25], ["Ni", "4a", 0, 0, 0], ["Rh", "4b", 0.5, 0.5, 0.5], ["O", "24e", 0.2555, 0, 0]], "relaxed_in": "r²SCAN+U (U = 2.4 eV on Ni)", "starting_structure": "a calculated one from the Open Quantum Materials Database"}, "ground_state": {"method": "r²SCAN+U", "program": "dft", "energy_above_hull_meV_per_atom": 6, "magnetic_order": "antiferromagnetic"}, "notes_on_the_results": {"notes": ["Every transition is moved up by 0.74 eV, which makes the least direct gap 1.19 eV, as in HSE06. The band gap in HSE06 is 1.14 eV, and without phonons nothing is absorbed between the two.", "The transition across r²SCAN+U's least direct gap is forbidden or nearly so: its Kane energy 2|p|²/m is under 0.01 eV. The first transition at that point whose mean Kane energy is 1 eV or more lies 2.51 eV higher.", "Some polarisation reaches 1 per μm at 1.25 eV, and at 1.48 eV all of them do, a spread of 0.23 eV.", "Up to 8 eV, the mean ε₂, smoothed by 0.1 eV, has peaks of 15 at 2.2 eV, 7.8 at 4.1 eV and 3.4 at 6.8 eV.", "Light of 589 nm lies above the direct gap, so the index there is the real part of a complex one, which we haven't tested and which can change fast with the wavelength. The mean index doesn't rise from 656 nm to 486, where it is 4.05 and 2.28, so it has no Abbe number.", "Sunlight (AM1.5G) offers 43.1 mA/cm² above the band gap of 1.14 eV, of which a film 500 nm thick on a mirror, with no reflection at its front, absorbs 36.9 by direct transitions. With only the radiative loss of a perfect absorber with that gap, a film's efficiency would be 28.6%. That is as uncertain as the absorption near the edge.", "The shift exceeds the gap that it corrects, so the strength of the absorption near the edge is uncertain. Where that absorption is strong, the index is uncertain too, even at long wavelengths. In a magnet one shift for all transitions is crude, and those within an ion's own shell, which colour many such crystals, are missing. Its magnetic order, with its orbitals, has less symmetry than the given structure, and so adds to any difference between polarisations. Domains, or warmth, would average that part out.", "The order of its spins splits polarisations that the given structure makes alike, so the spread of the onsets is unsure, and the birefringence may owe something to that order.", "HSE06 can hold up moments and open a false gap in a compound of a 4d or 5d metal that is really a metal, as many ruthenates and molybdates are.", "The remaining notes are on the crystal's structure and ground state.", "In its magnetic order, a distortion strains the crystal by up to 0.3% and shifts atoms by up to 0.01 Å, which is averaged out in the structure that is given.", "The crystal has moments on Rh, which has no U, and in our tests on such compounds the gap in r²SCAN+U was typically a third of HSE06's.", "The ground state leaves out spin–orbit coupling, which is strong on Rh, and can change or remove the moments, and with them the order and any gap."]}, "run_times": {"this_property": ["HSE06 single point with band energies (40 atoms, 16 k-points, bands at 6 k-points, spin-polarised): 87 s on 32 vCPUs (AMD EPYC).", "r²SCAN+U single point with independent-particle optics (40 atoms, 128 k-points, 371 bands, k·p interpolation between the k-points, spin-polarised): 4.3 min on 16 vCPUs (AMD EPYC).", "r²SCAN+U single point with independent-particle optics (40 atoms, 128 k-points, 1 k-point for the optics, 125 empty bands, spin-polarised): 2.1 min on 16 vCPUs (AMD EPYC).", "Together these used 2.5 vCPU-hours."]}}